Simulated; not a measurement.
{"formula": "CoFe2O4", "space_group": "Imma", "property": "the elastic constants, and the bulk, shear and Young's moduli", "method": {"name": "small strains, starting from the crystal as relaxed in optB88-vdW", "program": "VASP 6.6.1", "run_in": "optB88-vdW", "as_run": ["VASP strained the relaxed crystal, in optB88-vdW."], "in_general": "The cell is strained slightly along each independent direction, its atoms are relaxed, and the elastic constants are read from the stresses, in the ground state's own method and magnetic order. The moduli are Hill's means for a dense polycrystal at 0 K. They say how a perfect crystal gives at first, and nothing of when it yields or breaks. Our DFT code, VASP or ABINIT gives the forces and stresses, and our own scripts fit the constants to them. Outside our DFT code they also relax the atoms, and they correct VASP's stress for its cutoff.", "caveats": ["The ground state's runs didn't search the filling of the open d or f shell, so a state of lower energy, perhaps with a gap, may have been missed.", "The real crystal is a cubic spinel that is mostly inverse, with Co and Fe mixed on the octahedral sites. This is an ordered model of the wholly inverse one, in Imma, whose a and b axes lie at 45° to the cube's."]}, "notes": ["VASP strained the relaxed crystal, in optB88-vdW."], "values": {"bulk_modulus_in_GPa": null, "shear_modulus_in_GPa": null, "Young's_modulus_in_GPa": null}, "structure": {"cell": {"a": 5.778, "b": 5.892, "c": 8.243}, "sites": [["Co", "4a", 0, 0, 0], ["Fe", "4c", 0.25, 0.25, 0.25], ["Fe", "4e", 0, 0.25, 0.6289], ["O", "8h", 0, 0.0083, 0.2399], ["O", "8i", 0.226, 0.25, 0.0064]], "relaxed_in": "optB88-vdW", "starting_structure": "a guess, made by putting its elements into the structure of NiFe2O4 from the Materials Project"}, "notes_on_the_results": {"notes": ["Stiffness: no result. A strained cell's calculation didn't finish."]}, "run_times": {"this_calculation": ["The learned potential PET-OMat, finite-difference Hessian to precondition DFT's relaxation, 3 runs (14 atoms): 14 s each on 4 vCPUs (AMD EPYC), summing to 42 s.", "VASP, optB88-vdW relaxation in a fixed cell for the elastic constants, 2 runs (14 atoms, 10×10×10 k-mesh, spin-polarised): 1.7 h (5 steps) and 4.4 h (7 steps) on 16 vCPUs (AMD EPYC).", "VASP, optB88-vdW relaxation in a fixed cell for the elastic constants, unfinished (14 atoms, 10×10×10 k-mesh, spin-polarised): 11 h on 16 vCPUs (AMD EPYC).", "Together these used 269 vCPU-hours."]}}